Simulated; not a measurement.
{"title": "CH₃* + H* → CH₄(g), at two bonded surface atoms (Ga–CH₃ and Bi–H) on GaAs(110)", "sort": "recombinative desorption", "process": "epitaxy on GaAs from the vapour, or its doping, pretreatment or contamination", "equation": "CH₃* + H* → CH₄(g)", "surface": "GaAs(110): unreconstructed, and the face of cleavage rather than the usual one of growth. It is clean but for the reacting site. The site is two bonded surface atoms (Ga and Bi), of which the first bears CH₃ and the second H. In the equation, * marks a group on the surface.", "series": [{"series": "recombinative desorption, as the site's atoms change (reaction: CH₃* + H* → CH₄(g); crystal: GaAs; face: (110); cover of the other sites: none; site: two bonded surface atoms)", "what_changes": "the site's atoms", "here": "at two bonded surface atoms (Ga–CH₃ and Bi–H)"}, {"series": "recombinative desorption, as the reaction changes (crystal: GaAs; face: (110); cover of the other sites: none; site: two bonded surface atoms; site's atoms: Ga and Bi)", "what_changes": "the reaction", "here": "CH₃* + H* → CH₄(g), at two bonded surface atoms (Ga–CH₃ and Bi–H)"}], "method": {"slab": "The slab has 5 atomic layers, and was built at the bulk's r²SCAN+rVV10 lattice constants. Its lowest layer is held, as is the underside's ending of H. The top's reconstruction and cover were chosen, and weren't tested against others. For this record DFT relaxed all but the 24 held atoms of the slab's 77 (BiGa₃₀As₂₉CH₁₆), in a periodic cell of 11.98 by 11.30 Å at 90° (1.35 nm²) that is 25 Å high.", "dft": "Plane-wave PAW DFT in our DFT code, with a cutoff of 510 eV (around which the plane waves fade out), a 2×2 mesh of k-points shifted from Γ by 0.5 and 0.5 of a step, Gaussian smearing of 0.02 eV and a dipole correction. Each gas is one molecule in a box, at the same cutoff. Structures were converged on r²SCAN+rVV10's own forces, to 0.03 eV/Å unless a doubt says otherwise, by our optimiser, in which a learned potential only chooses the next point. Each energy is then a single point with a search for lower electronic states, magnetic ones included. The values in HSE06-D3(BJ), rev-vdW-DF2, RPBE and ωB97M-V are such single points on r²SCAN+rVV10's structures, and not those methods' own minima or saddles. RPBE has no dispersion term, so can put a state that dispersion binds, as it does a large adsorbed molecule, far too high.", "search": "Paths were searched with the potential PET-MAD (PET-MAD-S 1.6, learned from r²SCAN without spin), with D3(BJ) added. From 1 choice of reacting atoms it relaxed 96 poses with the bonds half made, tried to climb from 2 of them to saddles, and drove the bonds from 10 other starts, and found 9 paths, repeats included. 2 of the lowest paths were then tried in DFT. The record gives one that runs downhill from the gas if there is one, and otherwise the lowest, preferring those without side reactions. Each saddle has a negative curvature in DFT, and was followed down on both sides. A lower path, or another reaction altogether, may exist.", "zero_point_terms": "They are harmonic, from the vibrations of 11 atoms at and around the reacting bonds, with all the others held. Each is for r²SCAN+rVV10's own states, and needn't suit a method whose value is between others."}, "known_errors": ["This sort of step missed our check against measurements. Against 6 measured barriers to the desorption of H₂ from Si, Ge and diamond, and of HCl and HBr from Ge, with zero-point terms added and the lowest of our mechanisms for each, r²SCAN+rVV10 was off by 0.33 eV on average (15% of their mean size), and too high in 4. On the same structures the error was 0.34 eV (15%) in HSE06-D3(BJ), 0.43 eV (19%) in rev-vdW-DF2, 0.49 eV (21%) in RPBE. Of 8 differences over 0.3 eV between those cases, r²SCAN+rVV10 had the right sign in 8, and was off by 0.63 eV (39%) on average. Most of the references rest on desorption peaks with an assumed prefactor, and are uncertain by about 15%. The largest misses, on diamond, are each for one mechanism. ", "In 94 random steps of this kind, a second search with two to four times the tries found a path more than 0.1 eV lower, or one with no barrier, in 6, where barriers averaged 1.0 eV. Six slower ones hadn't ended, and neither search can find a mechanism that wasn't among its routes.", "On our structures, mostly of non-metals, VASP's single points repeated 133 of r²SCAN+rVV10's barriers to 0.008 eV on average (1% of their mean size), and 159 reaction energies to 0.012 eV (1%). A finer k-mesh moved such values by under 0.01 eV on average (under 1%), and by 0.17 eV at most.", "Energies are electronic ones, extrapolated to no smearing, with no zero-point, thermal or entropy terms and no spin–orbit coupling. They hold for this slab and coverage, and the slab's size wasn't varied for this case."], "reacting_bonds": {"site_and_mechanism": "the two groups join and leave", "bonds_to_form": ["C74–H73"], "bonds_to_break": ["Ga5–C74", "Bi2–H73"]}, "outcome": "One saddle was found on the path.", "values": [{"quantity": "barrier", "definition": "The energy of the saddle less that of the surface before the step.", "eV": {"r²SCAN+rVV10": 0.87, "HSE06-D3(BJ)": 0.95, "rev-vdW-DF2": 0.81, "RPBE": 0.82, "ωB97M-V": 1.17}, "agreement": "The slab's 4 methods with dispersion span 0.36 eV, or 41% of r²SCAN+rVV10's value.", "zero_point_term_to_add_eV": {"r²SCAN+rVV10": -0.03}}, {"quantity": "reverse barrier", "definition": "The energy of the saddle less that of the path's end.", "eV": {"r²SCAN+rVV10": 1.84, "HSE06-D3(BJ)": 1.9, "rev-vdW-DF2": 1.84, "RPBE": 2.01, "ωB97M-V": 2.1}, "agreement": "The slab's 4 methods with dispersion span 0.26 eV, or 14% of r²SCAN+rVV10's value.", "zero_point_term_to_add_eV": {"r²SCAN+rVV10": -0.13}}, {"quantity": "reaction energy", "definition": "The energy of the products apart less that of the surface before the step. It's negative where the step releases energy. The surface after is the lowest of 2 relaxed forms.", "eV": {"r²SCAN+rVV10": -0.79, "HSE06-D3(BJ)": -0.74, "rev-vdW-DF2": -0.9, "RPBE": -1.33, "ωB97M-V": -0.72}, "agreement": "The slab's 4 methods with dispersion agree on the sign, and span 0.18 eV, or 23% of r²SCAN+rVV10's value. RPBE, without dispersion, has the same sign as r²SCAN+rVV10.", "zero_point_term_to_add_eV": {"r²SCAN+rVV10": 0.07}}, {"quantity": "reaction energy before anything leaves", "definition": "The energy of the path's end less that of the surface before the step.", "eV": {"r²SCAN+rVV10": -0.96, "HSE06-D3(BJ)": -0.96, "rev-vdW-DF2": -1.03, "RPBE": -1.19, "ωB97M-V": -0.93}, "agreement": "The slab's 4 methods with dispersion agree on the sign, and span 0.10 eV, or 10% of r²SCAN+rVV10's value. RPBE, without dispersion, has the same sign as r²SCAN+rVV10.", "zero_point_term_to_add_eV": {"r²SCAN+rVV10": 0.1}}, {"quantity": "desorption energy of what leaves", "definition": "The energy of the products apart less that of the path's end. It includes the surface's relaxation afterwards, and no barrier to it was searched for.", "eV": {"r²SCAN+rVV10": 0.17, "HSE06-D3(BJ)": 0.22, "rev-vdW-DF2": 0.13, "RPBE": -0.14, "ωB97M-V": 0.21}, "agreement": "The slab's 4 methods with dispersion agree on the sign, and span 0.09 eV, or 53% of r²SCAN+rVV10's value. RPBE, without dispersion, has the opposite sign to r²SCAN+rVV10.", "zero_point_term_to_add_eV": {"r²SCAN+rVV10": -0.03}}], "rate_constants": {"about": "log₁₀ of rates in s⁻¹ over one saddle at one site, by harmonic transition-state theory. Each takes its method's energies, and r²SCAN+rVV10's quantum vibrations of the atoms that the zero-point terms cover, with those under 50 cm⁻¹ raised to that. The spread is that of the methods with dispersion. It isn't the whole error, since tunnelling, other paths, anharmonic motion and the other atoms' entropy are left out. None is given where a barrier is too low for the theory, or from a molecule that the method binds by under 3kT. They haven't been checked against measurements, and aren't rates of growth or etching.", "tables": [{"of": "From the surface before the step over the saddle.", "rates": [{"celsius": 400, "log10_per_second": {"r²SCAN+rVV10": 6.3, "HSE06-D3(BJ)": 5.7, "rev-vdW-DF2": 6.8, "RPBE": 6.7, "ωB97M-V": 4.1}, "spread_in_decades": 2.7}, {"celsius": 550, "log10_per_second": {"r²SCAN+rVV10": 7.5, "HSE06-D3(BJ)": 7.0, "rev-vdW-DF2": 7.9, "RPBE": 7.8, "ωB97M-V": 5.7}, "spread_in_decades": 2.2}, {"celsius": 700, "log10_per_second": {"r²SCAN+rVV10": 8.3, "HSE06-D3(BJ)": 7.9, "rev-vdW-DF2": 8.6, "RPBE": 8.5, "ωB97M-V": 6.8}, "spread_in_decades": 1.8}]}, {"of": "Backwards from the path's end over the saddle. The molecule can desorb instead, so this doesn't rank gases by how readily they react.", "rates": [{"celsius": 400, "log10_per_second": {"r²SCAN+rVV10": null, "HSE06-D3(BJ)": -2.5, "rev-vdW-DF2": null, "RPBE": null, "ωB97M-V": -4.0}}]}]}, "states": {"about": "All of these are r²SCAN+rVV10's, unless a key names another method. An atom's number is its place in the cell, and a bonded neighbour is any atom within about 1.3 times the sum of the covalent radii, which at a saddle can be a mere contact. Energies count from the surface before the step, with any arriving gas far away. An imaginary wavenumber is from DFT's curvature along a direction that the optimiser's model gave, so its size is a lower limit. Stiff vibrations are the harmonic ones above 1300 cm⁻¹, of the atoms around the reacting bonds alone. A slab's gap and edges are those of the whole thin slab at its k-points, surface states and underside included, so they aren't the material's own. Those points omit Γ, so they can overstate even the slab's gap, and serve only to compare states. Where a molecule has no bound empty level, its LUMO is a state of its box. The dipole is the whole cell's, and is positive where its positive end is on top.", "in_order": [{"state": "the surface before the step", "is": "a minimum", "energy_eV": 0.0, "lengths_Å": {"C74–H73": 4.66, "Ga5–C74": 1.96, "Bi2–H73": 1.79}, "stiff_vibrations_per_cm": [1438, 1445, 1768, 3023, 3115, 3125], "bonded_neighbours_Å": {"Bi2": "H73 1.79, Ga4 2.65, Ga14 2.72, Ga5 2.80", "Ga5": "C74 1.96, As3 2.41, As17 2.48, Bi2 2.80", "H73": "Bi2 1.79", "C74": "H77 1.09, H75 1.09, H76 1.09, Ga5 1.96"}, "bader_charges_e": {"Bi2": 0.03, "Ga5": 0.88, "H73": -0.24, "C74": -0.4}, "gap_eV": {"r²SCAN+rVV10": 1.79, "HSE06-D3(BJ)": 2.18}, "band_edges_from_the_vacuum_eV": {"r²SCAN+rVV10": {"highest_filled": -5.34, "lowest_empty": -3.56}, "HSE06-D3(BJ)": {"highest_filled": -5.53, "lowest_empty": -3.36}}, "dipole_e_Å": -0.04}, {"state": "the path's start", "is": "a minimum", "energy_eV": 0.01, "lengths_Å": {"C74–H73": 2.95, "Ga5–C74": 1.96, "Bi2–H73": 1.84}, "other_bonds_since_the_reactants": "Ga5–H73 formed"}, {"state": "the saddle", "is": "a saddle", "energy_eV": 0.87, "lengths_Å": {"C74–H73": 1.62, "Ga5–C74": 2.14, "Bi2–H73": 2.13}, "angles_deg": {"Ga5–C74–H73": 51, "Bi2–H73–C74": 164}, "imaginary_wavenumber_per_cm": 1054, "stiff_vibrations_per_cm": [1430, 1436, 1538, 2986, 3085, 3140], "bonded_neighbours_Å": {"Bi2": "H73 2.13, Ga4 2.67, Ga14 2.75, Ga5 2.97", "Ga5": "H73 1.68, C74 2.14, As3 2.39, As17 2.40, Bi2 2.97", "H73": "Ga5 1.68, Bi2 2.13", "C74": "H75 1.09, H77 1.09, H76 1.10, Ga5 2.14"}, "bader_charges_e": {"Bi2": -0.1, "Ga5": 0.8, "H73": -0.1, "C74": -0.37}, "gap_eV": {"r²SCAN+rVV10": 1.78, "HSE06-D3(BJ)": 2.16}, "dipole_e_Å": 0.04}, {"state": "the path's end", "is": "a minimum", "energy_eV": -0.96, "lengths_Å": {"C74–H73": 1.09, "Ga5–C74": 3.3, "Bi2–H73": 3.68}, "bonded_neighbours_Å": {"Bi2": "Ga4 2.66, Ga5 2.66, Ga14 2.76", "Ga5": "As3 2.40, As17 2.41, Bi2 2.66", "H73": "C74 1.09", "C74": "H73 1.09, H75 1.09, H77 1.09, H76 1.09"}, "bader_charges_e": {"Bi2": -0.16, "Ga5": 0.55, "H73": 0.0, "C74": -0.01}, "gap_eV": {"r²SCAN+rVV10": 1.75, "HSE06-D3(BJ)": 2.12}, "dipole_e_Å": 0.02}, {"state": "the surface after the step", "is": "a minimum", "bonded_neighbours_Å": {"Bi2": "Ga5 2.66, Ga4 2.66, Ga14 2.77", "Ga5": "As3 2.40, As17 2.41, Bi2 2.66"}, "bader_charges_e": {"Bi2": -0.17, "Ga5": 0.53}, "gap_eV": {"r²SCAN+rVV10": 1.74, "HSE06-D3(BJ)": 2.11}, "band_edges_from_the_vacuum_eV": {"r²SCAN+rVV10": {"highest_filled": -5.38, "lowest_empty": -3.64}, "HSE06-D3(BJ)": {"highest_filled": -5.55, "lowest_empty": -3.44}}, "dipole_e_Å": -0.05}, {"state": "the leaving gas", "is": "a molecule of CH₄", "lengths_Å": {"C74–H73": 1.09}, "bonded_neighbours_Å": {"H73": "C74 1.09", "C74": "H73 1.09, H77 1.09, H76 1.09, H75 1.09"}, "bader_charges_e": {"H73": -0.01, "C74": 0.02}, "homo_lumo_gap_eV": {"r²SCAN+rVV10": 9.74, "HSE06-D3(BJ)": 10.18}}]}, "structures": {"about": "Positions in Å of the reacting groups and the atoms that hold them, with the vacuum along +z. The slab is periodic in its plane, so two bonded atoms may be printed a cell apart. The minima and saddles are r²SCAN+rVV10's.", "the path's start": "Bi2 3.90 1.01 15.81; As3 7.98 1.12 15.49; Ga4 1.80 2.38 14.87; Ga5 6.50 3.02 15.39; Ga14 3.95 -0.11 13.30; As17 6.05 4.18 13.28; H73 4.86 2.39 15.05; C74 6.29 3.96 17.10; H75 6.02 3.22 17.86; H76 7.23 4.43 17.38; H77 5.51 4.72 17.05", "the saddle": "Bi2 3.98 1.01 15.85; As3 8.02 1.09 15.50; Ga4 1.89 2.38 14.91; Ga5 6.31 2.71 15.14; Ga14 4.02 -0.04 13.31; As17 5.98 4.16 13.25; H73 5.10 2.77 16.30; C74 6.13 3.84 16.94; H75 6.36 3.22 17.81; H76 6.97 4.51 16.74; H77 5.25 4.46 17.12", "the path's end": "Bi2 3.99 1.07 15.86; As3 8.03 1.15 15.49; Ga4 1.90 2.41 14.90; Ga5 6.08 2.42 14.91; Ga14 3.99 -0.07 13.35; As17 6.00 4.17 13.26; H73 5.09 4.19 17.49; C74 6.13 4.07 17.78; H75 6.30 3.07 18.18; H76 6.78 4.24 16.91; H77 6.38 4.82 18.53"}, "run_times": ["relaxations with the learned potential PET-MAD and D3(BJ) (77 atoms): 35 s on 8 vCPUs (AMD EPYC).", "search for the step's paths with the learned potential PET-MAD and D3(BJ) (77 atoms): 2,032 s on 16 vCPUs (AMD EPYC).", "r²SCAN+rVV10 relaxation in our DFT code, with the learned potential PET-MAD choosing the steps, 3 runs (72 to 77 atoms): 51 to 249 s each on 16 vCPUs (AMD EPYC, Intel Xeon).", "r²SCAN+rVV10 single point in our DFT code, with a search for lower electronic states, 7 runs (72 to 77 atoms): 88 to 553 s each on 16 vCPUs (AMD EPYC, Intel Xeon).", "r²SCAN+rVV10 search for saddles and their ends in our DFT code, with the learned potential PET-MAD choosing the steps (77 atoms): 1,472 s on 16 vCPUs (AMD EPYC).", "r²SCAN+rVV10 relaxation of a molecule in our DFT code, with the learned potential PET-MAD choosing the steps (5 atoms): 15 s on 8 vCPUs (AMD EPYC).", "r²SCAN+rVV10 single point of a molecule in our DFT code, with a search for lower electronic states (5 atoms): 20 s on 8 vCPUs (AMD EPYC).", "rev-vdW-DF2 single point of a molecule in our DFT code, with a search for lower electronic states (5 atoms): 12 s on 8 vCPUs (AMD EPYC).", "RPBE single point of a molecule in our DFT code, with a search for lower electronic states (5 atoms): 7 s on 8 vCPUs (AMD EPYC).", "HSE06-D3(BJ) single point of a molecule in our DFT code, with a search for lower electronic states (5 atoms): 14 s on 8 vCPUs (AMD EPYC).", "ωB97M-V single point of a molecule in our DFT code, with a search for lower electronic states (5 atoms): 34 s on 8 vCPUs (AMD EPYC).", "rev-vdW-DF2 single point in our DFT code, with a search for lower electronic states (77 atoms): 130 s on 16 vCPUs (AMD EPYC).", "RPBE single point in our DFT code, with a search for lower electronic states (77 atoms): 174 s on 16 vCPUs (Intel Xeon).", "HSE06-D3(BJ) single point in our DFT code, with a search for lower electronic states (77 atoms): 23 s on one H100.", "ωB97M-V single point in our DFT code, with a search for lower electronic states (77 atoms): 61 s on one H100.", "rev-vdW-DF2 single points on 3 structures in our DFT code, with a search for lower electronic states (77 atoms): 226 s on 16 vCPUs (AMD EPYC).", "RPBE single points on 3 structures in our DFT code, with a search for lower electronic states (77 atoms): 302 s on 16 vCPUs (Intel Xeon).", "HSE06-D3(BJ) single points on 3 structures in our DFT code, with a search for lower electronic states (77 atoms): 69 s on one H100.", "ωB97M-V single points on 3 structures in our DFT code, with a search for lower electronic states (77 atoms): 166 s on one H100.", "r²SCAN+rVV10 force constants by finite differences in our DFT code, 4 runs (72 to 77 atoms): 1,281 to 2,311 s each on 16 vCPUs (AMD EPYC, Intel Xeon, Intel Xeon 6975P-C).", "r²SCAN+rVV10 force constants by finite differences in our DFT code (5 atoms): 62 s on 8 vCPUs (AMD EPYC)."]}